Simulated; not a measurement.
{"formula": "Cs2AgCrCl6", "space_group": "P-3m1", "property": "band gap", "method": {"name": "HSE06, without phonons or spin–orbit coupling", "program": "dft", "known_error": "In our tests on 44 magnetic insulators of 3d metals, HSE06 missed the measured gap, mostly an edge of absorption, by 0.7 eV on average, and was usually too wide."}, "notes": ["Whether the gap is direct is judged in the zone of the magnetic cell, which is twice as large as the crystal's primitive cell and folds its bands.", "Excitations within a partly filled d shell can absorb light far below this gap.", "The remaining notes are on the crystal's structure and ground state.", "r²SCAN+U+rVV10 can choose the wrong magnetic order, or give one to a crystal that really has none."], "caution": "The crystal's structure or ground state is in some doubt; see the notes after the results.", "structure": {"cell": {"a": 7.096, "c": 6.349}, "sites": [["Cs", "2d", "1/3", "2/3", 0.24], ["Ag", "1a", 0, 0, 0], ["Cr", "1b", 0, 0, 0.5], ["Cl", "6i", 0.1604, 0.8396, 0.7108]], "relaxed_in": "r²SCAN+U+rVV10 (U = 1 eV on Cr)", "starting_structure": "a calculated one, made by putting other elements into a structure from the Materials Project or the Crystallography Open Database and relaxing it with the learned potential PET-OMat"}, "values": {"band_gap_eV": 3.1, "gap_type": "direct", "least_direct_gap_eV": 3.1, "sizes_of_the_largest_moments_within_atomic_spheres_μB": {"Cr": 2.79}}, "ground_state": {"method": "r²SCAN+U+rVV10", "program": "dft", "energy_above_hull_meV_per_atom": 15, "band_gap_eV": 1.89, "magnetic_order": "antiferromagnetic"}, "notes_on_the_results": {"notes": ["The remaining notes are on the crystal's structure and ground state.", "The crystal lies 15 meV per atom above another structure of this formula, one from our own calculations in space group R-3m."]}, "run_times": {"this_property": ["HSE06 single point with band energies (20 atoms, 18 k-points, bands at 5 k-points, spin-polarised): 1.8 min on 16 vCPUs (Intel Xeon)."]}}